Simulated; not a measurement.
{"formula": "AgHg2GaS4", "space_group": "I-42m", "property": "point defect", "of": {"defect": "La on Hg's site"}, "method": {"name": "DD-RSH-CAM supercell at one k-point, with the atoms held where r²SCAN left them after a search in PBEsol, and corrected for its size", "program": "VASP 6.6.1, with our DFT code for the band gap and the permittivities, and pydefect 0.10.1 for the correction", "known_error": "Seventeen donors' levels were 0.19 eV from measured ones on average, but the six deeper than 0.1 eV were 0.4 off and the worst 1.7."}, "notes": ["Those differ slightly, which adds to the error of any difference between the runs, and can by itself fail a check.", "Charges from +1 to −1 were calculated, in a supercell of 48 atoms whose images lie 10.8 Å apart. There, at one mean-value k-point, away from Γ, VASP relaxed eight defect structures with PBEsol, and then, with r²SCAN, the best at each charge that the defect held. A relaxation stops, often at its first step in the second functional, once it is predicted to gain under 4 meV more in the first or 8 meV in the second, and that gain is counted. One that runs out of steps may have up to 50 meV left. The size correction (after Kumagai and Oba) uses a static permittivity of 13.5 to 19.1 by axis, from our DFT code's perturbation theory with r²SCAN. That functional gives this crystal a direct gap of only 0.53 eV, so the permittivity is a rough one, from a coarse k-mesh that avoids the points of high symmetry.", "Only the nearest neighbours are listed, so longer bonds may be left out.", "A shallow level's depth isn't the hybrid's own, since the model takes its mass and permittivity from the study in r²SCAN.", "The remaining notes are on the crystal's structure and ground state.", "r²SCAN puts Cu's and Ag's filled d levels too high, so such a compound's gap is typically 0.6 to 1.1 eV too narrow, and can close."], "caution": "Some of these results are doubtful; see the notes after them.", "values": {"host_band_gap_eV": 1.52, "stable_charges": [1, 0], "transition_levels": [{"charges": "+1/0", "above_valence_band_eV": 1.52, "below_conduction_band_eV": 0.0, "kind": "shallow donor"}]}, "structure": {"cell": {"a": 5.841, "c": 11.124}, "sites": [["Ag", "2a", 0, 0, 0], ["Hg", "4d", 0, 0.5, 0.25], ["Ga", "2b", 0, 0, 0.5], ["S", "8i", 0.2304, 0.2304, 0.3856]], "relaxed_in": "r²SCAN", "starting_structure": "a calculated one, made by putting other elements into a structure from the Materials Project or the Crystallography Open Database and relaxing it with the learned potential PET-OMat"}, "ground_state": {"method": "r²SCAN", "program": "our DFT code", "energy_above_hull_meV_per_atom": 18, "magnetic_order": "none"}, "notes_on_the_results": {"notes": ["VASP then ran DD-RSH-CAM on two of the defect's structures and on the perfect cell, with the atoms held. Those are the states that were stable in r²SCAN or might become so, with any other spin that lay lowest in PBEsol but that neither of the two could hold, and the hybrid hasn't tested any other charge. The valence-band top is the perfect cell's highest level, moved by r²SCAN's step from its k-point to the true top, and the gap of 1.5 eV is DD-RSH-CAM's by our DFT code. These values leave out spin–orbit coupling, which hardly changes the ground state's gap. DD-RSH-CAM's share of exact exchange falls from 100% at short range to 12% at long range, which is the inverse of the crystal's electronic permittivity, and is half way between at 0.4 Å.", "As the Fermi level rises through the gap, the defect's charge goes from +1 to 0. (+1/0) is shallow: no deeper state of its electron was found, and a hydrogen-like model with a calculated band mass of 0.11 free-electron masses binds it by under 0.01 eV. No negative state was found to be stable in the gap.", "Counting from the valence-band top, the study from r²SCAN's energies, in HSE06's gap of 1.2 eV, has (+1/0) shallow, under 0.01 eV from the conduction-band bottom by a hydrogen-like model.", "At a charge of +1, it has 4 S at 2.75 Å, where Hg had 4 S at 2.56 Å.", "In DD-RSH-CAM some of the charge is in a band at a charge of 0, so that state is left out.", "Where La has a partly filled d or f shell, its levels are less sure, since its structures and spins come from semilocal functionals, and a hybrid too can misplace such a shell. At a charge of −1 the extra electrons spread widely from each of the search's usual starting structures that settled in PBEsol, whose conduction band lies too low. So three distorted starting structures were relaxed again at a k-point where that band lies 0.64 eV higher. None gave a settled structure with those electrons localised in the gap. A DX centre isn't ruled out.", "These further numbers aren't settled. A state at a charge of 0 isn't counted, since some of the charge is in a band. If it is counted, then by DD-RSH-CAM's own states, at +1 and 0, (+1/0) lies 0.87 eV inside the conduction band. The energy of so spread an electron depends on the cell. At its one k-point, the perfect crystal's lowest empty level lies 1.15 eV above the conduction-band bottom, and the electron gains up to 0.22 eV by exchange with itself."]}, "run_times": {"this_property": ["Our DFT code, r²SCAN DFPT permittivity and Born charges with their ground state (8 atoms, 200 k-points, further k-points of its own for the field's response): 34 s on 16 vCPUs (AMD EPYC).", "Our DFT code, RPA@r²SCAN dielectric matrix at one q-point with its ground state (8 atoms, 4 k-points, 792 empty bands, 150 eV screening cutoff): 16 s on 16 vCPUs (AMD EPYC).", "Our DFT code, DD-RSH-CAM single point (8 atoms, 75 k-points): 45 s on 16 vCPUs (AMD EPYC).", "Our DFT code, DD-RSH-CAM's screened stand-in single point with band energies (8 atoms, 75 k-points, bands at 1 k-point): 68 s on 16 vCPUs (AMD EPYC).", "Our DFT code, HSE06 single point with band energies (8 atoms, 75 k-points, bands at 1 k-point): 32 s on 16 vCPUs (AMD EPYC).", "Our DFT code, r²SCAN single point with band energies (8 atoms, 5×5×5 k-mesh, bands at 4 k-points): 8 s on 4 vCPUs (AMD EPYC).", "Our DFT code, r²SCAN DFPT permittivity and Born charges with their ground state (8 atoms, 75 k-points): 8.0 min on 4 vCPUs (AMD EPYC).", "Our DFT code, r²SCAN DFPT Γ-point phonons with their ground state (8 atoms, 75 k-points): 7.8 min on 16 vCPUs (AMD EPYC).", "pydefect, finite-size charge corrections, 8 runs: 2 to 3 s each on 4 vCPUs, summing to 17 s.", "Its runs, timed or not, include those on the perfect crystal, and the semilocal search for the defect's structures."]}}